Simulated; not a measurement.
{"formula": "Sn", "space_group": "Fm-3m", "property": "phonon-limited electrical resistivity", "method": {"name": "An attempt at harmonic phonons and their coupling to the electrons by linear response in r²SCAN, without spin–orbit coupling", "program": "dft", "known_error": "In our tests, several metals that have been made had an imaginary phonon in PBEsol, and of the 48 that didn't, three had one in r²SCAN."}, "notes": ["The remaining notes are on the crystal's structure and ground state.", "r²SCAN puts grey tin, the reference for Sn, about 0.1 eV per atom too far below white tin, the metal (against the real difference in Mehl et al., arXiv:2010.07168). So a metal's formation energy can be about 0.1 eV too high for each Sn atom, as our fit to measured intermetallics also finds, with a wide scatter. That changes its energy above the hull only where elemental Sn is a competing phase."], "caution": "The crystal's structure or ground state is in some doubt; see the notes after the results.", "values": {"resistivity_300K_microohm_cm": null}, "structure": {"cell": {"a": 4.781}, "sites": [["Sn", "4a", 0, 0, 0]], "relaxed_in": "r²SCAN", "starting_structure": "a calculated one from the Materials Project"}, "ground_state": {"method": "r²SCAN", "program": "dft", "energy_above_hull_meV_per_atom": 246, "magnetic_order": "none"}, "notes_on_the_results": {"notes": ["No value is given. In r²SCAN it has an imaginary harmonic phonon, of 6.8i meV at q = (1, 0, 0) in the reciprocal axes of the cell that is given. The crystal may distort, or be held by its atoms' own motion, or the functional may be wrong. Over the two modes of that frequency, Sn has 100% of the atoms' mean square displacement. Of the mean square motion between Sn and its nearest neighbours (Sn), 25% is along the bonds and the rest across them. The run stops at the first phonon past about 2.5i meV, so any that it hadn't reached may be more strongly imaginary.", "The remaining notes are on the crystal's structure and ground state.", "The crystal's relaxation began in space group Immm with 1 atom in the primitive cell, and ended within 0.03 Å of the higher symmetry of space group Fm-3m.", "Started from a learned potential's guess instead, DFT relaxes the crystal into another form, with space group I4/mmm and 27.22 Å³ per atom, which is 16 meV per atom lower.", "Another structure of this formula, a measured one (COD 9008568) in space group Fd-3m, lies 246 meV per atom below the crystal."]}, "run_times": {"this_property": ["r²SCAN single point (1 atom, 7×7×7 k-mesh): 5 s on 4 vCPUs (AMD EPYC).", "r²SCAN relaxation, 2 runs (1 atom, 4 steps): 7 s (15×15×15 k-mesh) and 9 s (20×20×20 k-mesh) on 4 vCPUs (AMD EPYC).", "r²SCAN DFPT electron–phonon coupling with its ground state, Boltzmann resistivity and Eliashberg equations, stopped early after an imaginary phonon (1 atom, 12×12×12 k-mesh, 4×4×4 q-mesh): 62 s on 16 vCPUs (AMD EPYC).", "Together these used 18 vCPU-minutes."]}}